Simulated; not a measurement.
{"material": "amorphous Tm₀.₉La₀.₁O₁.₅ on Ga₂AsSb", "family": "amorphous insulators on silicon, germanium and other cubic channels", "design": {"channel": "Ga2AsSb", "host": "Tm", "guest": "La", "share": 0.1, "nitrogen": 0}, "what": "one cell of amorphous Tm₀.₉La₀.₁O₁.₅", "formula": "La4Tm36O60", "method": "Quenched from the melt with the learned potential PET-MAD, which also gave the vibrations, and relaxed with its cell in r²SCAN (our DFT code). The gap with vibrations is from one snapshot, so its difference from the gap at rest is noisy. A gap is at Γ. It passes over one filled level for every 20 anions, and up to as many empty ones that are spread over fewer than ten atoms. The optical permittivity is from r²SCAN in VASP.", "check_against_measurements": {"summary": "This method failed its check, against internal photoemission from one group on 12 channels and photoemission from seven groups on silicon. Between channels, a change in the insulator's conduction edge over the channel's valence edge was 0.68 eV off (root mean square), where 0.5 was allowed and predicting no change gives 0.70. A change of insulator was 0.69 eV off for electrons, against 0.64, and 0.87 for holes, against 0.92. Without silica, both were about twice as far off as predicting no change. Against internal photoemission, the conduction edges of insulators other than silica lay 0.5 eV too low on silicon, on average, and 0.5 eV too high on germanium. Barriers for holes were 0.7 eV too high on average, and Al₂O₃'s and HfO₂'s on silicon 0.9 to 2.3 eV too high. Nine of the alloy channels weren't compared, SiGe among them. The channel's gap, which the barrier for electrons subtracts, is unchecked, as are the density, the permittivity and the bonds.", "properties": {}}, "known_limit": "Where our DFT code holds a lanthanide's 4f shell in the core, it uses pslibrary's PAW files with an added f projector. That projector was set by agreement with VASP, so a repeat in VASP isn't wholly independent.", "caveats": ["The learned potential treated Tm as Lu. DFT has Tm with its 4f shell in the core, so the edges leave out any 4f levels.", "By our own rule, a cell is partly crystallised if its cations' strongest Bragg peak is over half a perfect crystal's. Glassy ones have 0.15 to 0.4 of it, and some lie between.", "The hybrid's gaps of these glasses can miss those of real films by about 2 eV either way. Silica's is 9.9 eV against a measured 8.9 (Afanas'ev and Stesmans, 2000)."], "quench_ps": 15.0, "partly_crystallised": false, "density_g_cm3": 8.742, "optical_permittivity_zz": 3.823, "gap_ev": {"r2scan": 3.847, "hse06": 4.845, "dielectric_dependent_pbe0": 5.68, "dielectric_dependent_pbe0_with_vibrations": 5.607}, "cations": {"La": {"anions_around": 6.75, "median_bond_angstrom": 2.466}, "Tm": {"anions_around": 6.139, "median_bond_angstrom": 2.239}}, "largest_force_left_ev_angstrom": 0.013, "structure_from_learned_potential": {"lattice_angstrom": [[11.266, 0.0, 0.0], [0.0, 11.266, 0.0], [0.0, 0.0, 11.266]], "sites_fractional": [["O", 0.576, 0.3277, 0.9364], ["Tm", 0.7643, 0.1849, 0.3384], ["Tm", 0.044, 0.1264, 0.2117], ["O", 0.4631, 0.1121, 0.9228], ["Tm", 0.747, 0.9762, 0.8412], ["O", 0.8756, 0.3247, 0.7362], ["Tm", 0.21, 0.75, 0.9586], ["Tm", 0.8003, 0.9641, 0.1582], ["O", 0.8896, 0.442, 0.4836], ["Tm", 0.5229, 0.2176, 0.7757], ["Tm", 0.0317, 0.9991, 0.4673], ["O", 0.6037, 0.8401, 0.8508], ["O", 0.0372, 0.5519, 0.8459], ["O", 0.6691, 0.1016, 0.7277], ["O", 0.2031, 0.1137, 0.8285], ["Tm", 0.3657, 0.6833, 0.1981], ["O", 0.1252, 0.8782, 0.8364], ["O", 0.8861, 0.0334, 0.3241], ["Tm", 0.9305, 0.6185, 0.3795], ["O", 0.5897, 0.6416, 0.6783], ["O", 0.4342, 0.5423, 0.8389], ["Tm", 0.7968, 0.8654, 0.4326], ["O", 0.4066, 0.1044, 0.6609], ["O", 0.012, 0.1795, 0.5237], ["O", 0.4061, 0.9998, 0.3915], ["O", 0.8244, 0.3295, 0.9852], ["O", 0.1172, 0.1573, 0.0436], ["O", 0.5272, 0.5461, 0.1503], ["O", 0.3685, 0.3425, 0.7271], ["Tm", 0.538, 0.9149, 0.2734], ["Tm", 0.8366, 0.3947, 0.157], ["Tm", 0.734, 0.4117, 0.8447], ["O", 0.4519, 0.7597, 0.3527], ["O", 0.1232, 0.3591, 0.7507], ["O", 0.4142, 0.2815, 0.1404], ["O", 0.0731, 0.5059, 0.3138], ["Tm", 0.1875, 0.4377, 0.1658], ["O", 0.5669, 0.5134, 0.4742], ["Tm", 0.0492, 0.0157, 0.9266], ["Tm", 0.4175, 0.7198, 0.7534], ["O", 0.6597, 0.0683, 0.242], ["O", 0.3596, 0.8561, 0.8752], ["O", 0.2818, 0.5827, 0.0444], ["Tm", 0.5334, 0.0772, 0.5213], ["La", 0.0227, 0.7788, 0.693], ["O", 0.2337, 0.6731, 0.7784], ["Tm", 0.2886, 0.965, 0.7365], ["Tm", 0.993, 0.4714, 0.6642], ["Tm", 0.0381, 0.3389, 0.4039], ["O", 0.9724, 0.8073, 0.3661], ["Tm", 0.4434, 0.4501, 0.0078], ["Tm", 0.1044, 0.835, 0.2179], ["O", 0.0477, 0.6256, 0.5513], ["Tm", 0.9462, 0.5983, 0.0029], ["O", 0.9822, 0.9727, 0.1039], ["O", 0.8907, 0.9479, 0.5825], ["Tm", 0.2987, 0.1824, 0.9884], ["Tm", 0.4919, 0.9247, 0.9866], ["O", 0.4366, 0.2298, 0.4191], ["O", 0.1585, 0.01, 0.3125], ["O", 0.2147, 0.7345, 0.3401], ["O", 0.9112, 0.0886, 0.8294], ["Tm", 0.5511, 0.7181, 0.5047], ["Tm", 0.3054, 0.8575, 0.4555], ["O", 0.7603, 0.6816, 0.4787], ["O", 0.7248, 0.8213, 0.2442], ["La", 0.4992, 0.4018, 0.3159], ["O", 0.5229, 0.7921, 0.1182], ["Tm", 0.67, 0.6653, 0.1361], ["Tm", 0.2168, 0.5705, 0.449], ["Tm", 0.7309, 0.504, 0.566], ["La", 0.2295, 0.2341, 0.6298], ["Tm", 0.7188, 0.6972, 0.8088], ["Tm", 0.3346, 0.1404, 0.2857], ["O", 0.6747, 0.3098, 0.2192], ["O", 0.4373, 0.0446, 0.1473], ["O", 0.1668, 0.4005, 0.5252], ["O", 0.8595, 0.8173, 0.8238], ["Tm", 0.2361, 0.4911, 0.8316], ["O", 0.8217, 0.557, 0.7235], ["O", 0.8306, 0.578, 0.2054], ["Tm", 0.472, 0.4788, 0.6503], ["O", 0.0491, 0.7316, 0.0667], ["O", 0.7444, 0.5945, 0.9667], ["O", 0.2687, 0.8325, 0.118], ["O", 0.6855, 0.0183, 0.0136], ["La", 0.0108, 0.2974, 0.9085], ["O", 0.2599, 0.3639, 0.9768], ["O", 0.9216, 0.2664, 0.263], ["O", 0.6277, 0.3765, 0.6883], ["O", 0.1696, 0.9287, 0.5814], ["Tm", 0.8418, 0.1577, 0.647], ["O", 0.6167, 0.9071, 0.4646], ["O", 0.1736, 0.2632, 0.2723], ["Tm", 0.5783, 0.1803, 0.0878], ["O", 0.3197, 0.5096, 0.2917], ["O", 0.365, 0.6165, 0.568], ["O", 0.0164, 0.4391, 0.0752], ["O", 0.4131, 0.8489, 0.6132], ["O", 0.7054, 0.1757, 0.5084]]}, "structure_after_r2scan": {"lattice_angstrom": [[11.256, 0.005, 0.062], [0.005, 11.429, 0.021], [0.062, 0.021, 11.217]], "sites_fractional": [["O", 0.5754, 0.3259, 0.9351], ["Tm", 0.7623, 0.183, 0.3358], ["Tm", 0.0424, 0.1246, 0.2143], ["O", 0.4612, 0.114, 0.9219], ["Tm", 0.747, 0.9709, 0.8322], ["O", 0.8769, 0.3224, 0.7367], ["Tm", 0.2132, 0.7549, 0.9622], ["Tm", 0.8002, 0.9642, 0.1543], ["O", 0.8913, 0.445, 0.4826], ["Tm", 0.5215, 0.2192, 0.7733], ["Tm", 0.0317, 0.9974, 0.4735], ["O", 0.603, 0.8339, 0.8466], ["O", 0.0392, 0.5783, 0.8363], ["O", 0.6644, 0.0999, 0.7251], ["O", 0.1982, 0.1167, 0.8258], ["Tm", 0.366, 0.6811, 0.1992], ["O", 0.1304, 0.8808, 0.8389], ["O", 0.8857, 0.0333, 0.3226], ["Tm", 0.9324, 0.6199, 0.3803], ["O", 0.592, 0.6404, 0.6762], ["O", 0.4353, 0.5437, 0.8403], ["Tm", 0.7968, 0.867, 0.4327], ["O", 0.4023, 0.1082, 0.6606], ["O", 0.0129, 0.1787, 0.523], ["O", 0.4034, 0.9958, 0.3925], ["O", 0.82, 0.3234, 0.9884], ["O", 0.1146, 0.1554, 0.0425], ["O", 0.5259, 0.5464, 0.1513], ["O", 0.3697, 0.3441, 0.7282], ["Tm", 0.5373, 0.9146, 0.2713], ["Tm", 0.8362, 0.3977, 0.1572], ["Tm", 0.7343, 0.4082, 0.8449], ["O", 0.4536, 0.7596, 0.3501], ["O", 0.1218, 0.3692, 0.7628], ["O", 0.4165, 0.2791, 0.1406], ["O", 0.0723, 0.5033, 0.3123], ["Tm", 0.1855, 0.4357, 0.1646], ["O", 0.5666, 0.5126, 0.4707], ["Tm", 0.0464, 0.0144, 0.925], ["Tm", 0.429, 0.7269, 0.7599], ["O", 0.6599, 0.0685, 0.2359], ["O", 0.3614, 0.8619, 0.8775], ["O", 0.2775, 0.5828, 0.0405], ["Tm", 0.5304, 0.0727, 0.5219], ["La", 0.0369, 0.7652, 0.7026], ["O", 0.2434, 0.6797, 0.7806], ["Tm", 0.289, 0.966, 0.7366], ["Tm", 0.9948, 0.4705, 0.6633], ["Tm", 0.0372, 0.3375, 0.404], ["O", 0.974, 0.8083, 0.372], ["Tm", 0.4462, 0.448, 0.0083], ["Tm", 0.1052, 0.8374, 0.2216], ["O", 0.0501, 0.6245, 0.5505], ["Tm", 0.9473, 0.6053, 0.001], ["O", 0.985, 0.9716, 0.1049], ["O", 0.8792, 0.9605, 0.5824], ["Tm", 0.2968, 0.1848, 0.9884], ["Tm", 0.4949, 0.9272, 0.9867], ["O", 0.4372, 0.2242, 0.4166], ["O", 0.1567, 0.0096, 0.3146], ["O", 0.2153, 0.7304, 0.3411], ["O", 0.9065, 0.0869, 0.8284], ["Tm", 0.554, 0.7147, 0.5003], ["Tm", 0.3074, 0.8507, 0.4593], ["O", 0.7607, 0.6814, 0.4773], ["O", 0.7258, 0.823, 0.2423], ["La", 0.4972, 0.3975, 0.3165], ["O", 0.5235, 0.7915, 0.1166], ["Tm", 0.6694, 0.6649, 0.1379], ["Tm", 0.2175, 0.5683, 0.448], ["Tm", 0.7298, 0.5025, 0.5646], ["La", 0.2277, 0.2389, 0.6382], ["Tm", 0.723, 0.6923, 0.8078], ["Tm", 0.334, 0.1364, 0.2866], ["O", 0.6728, 0.3105, 0.2184], ["O", 0.4392, 0.0439, 0.1473], ["O", 0.1592, 0.4026, 0.5309], ["O", 0.8629, 0.8121, 0.8265], ["Tm", 0.2339, 0.5012, 0.8426], ["O", 0.8207, 0.5504, 0.724], ["O", 0.8317, 0.5802, 0.2062], ["Tm", 0.4695, 0.4834, 0.6524], ["O", 0.0501, 0.7342, 0.07], ["O", 0.7446, 0.591, 0.9684], ["O", 0.2711, 0.8302, 0.1227], ["O", 0.6845, 0.0132, 0.0065], ["La", 0.0057, 0.2887, 0.9092], ["O", 0.2645, 0.3643, 0.9798], ["O", 0.9207, 0.2677, 0.2613], ["O", 0.6257, 0.3787, 0.6887], ["O", 0.1701, 0.9238, 0.5841], ["Tm", 0.8382, 0.1565, 0.6434], ["O", 0.6152, 0.9058, 0.4608], ["O", 0.1732, 0.262, 0.2703], ["Tm", 0.5789, 0.1805, 0.0854], ["O", 0.318, 0.5065, 0.2883], ["O", 0.3669, 0.6215, 0.5612], ["O", 0.0156, 0.4427, 0.0652], ["O", 0.4164, 0.8519, 0.6165], ["O", 0.7006, 0.1764, 0.5066]]}, "run_times": ["r²SCAN and HSE06 on the channel's crystal in our DFT code (8 atoms): 91 s on 16 vCPUs (AMD EPYC).", "melt, quench and vibrations of the glass with PET-MAD, 6 runs (100 atoms): 745 to 1,384 s each on 4 vCPUs (AMD EPYC, Intel Xeon).", "r²SCAN relaxation of the glass in our DFT code, 6 runs (100 atoms): 175 to 673 s each on 16 vCPUs (AMD EPYC, Intel Xeon).", "levels of the glass in our DFT code, once with HSE06 and twice with dielectric-dependent PBE0, 6 runs (100 atoms): 272 to 358 s each on 16 vCPUs (AMD EPYC, Intel Xeon).", "melt and quench of the insulator on the channel with PET-MAD, 10 runs (235 atoms): 714 to 1,458 s each on 16 vCPUs (AMD EPYC, Intel Xeon).", "r²SCAN relaxation of the stack in our DFT code, 10 runs (235 atoms): 340 to 862 s each on 16 vCPUs (AMD EPYC, Intel Xeon)."]}